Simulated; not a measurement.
{"formula": "Ca2AgCoN2", "space_group": "Pmmm", "property": "orbital make-up of the electronic states", "method": {"name": "r²SCAN, with Löwdin's projections of the states", "program": "our DFT code", "known_error": "In our tests on 61 crystals, our DFT code and VASP agreed within 0.05 eV on a centre and 1 point on a share nine times in ten, but another choice of orbitals often changes a share by 10 to 60% of itself, and typically moves a centre by 0.1 eV, or by 0.3 for an early metal's d and 0.7 for a metal's p."}, "notes": ["Our DFT code projects the states on free atoms' orbitals, made orthogonal by Löwdin's method, and our own script averages over energy, so counts and shares are approximate.", "A shell's centre is the mean energy of the middle 80% of its filled states, over all its element's atoms, and its marks are the means around their 10% and 90% points. Its count includes its share of the bonds, so a formally empty shell has one too.", "What a shell has below the lowest energy that is counted, as in the 2s bands of N, O and F, is left out, so its count can be short.", "Energies are from the valence-band top, and states are counted down to −12 eV. A shell may have gaps between its marks, so its centre is a mean and needn't be a level. Weight in a distant band can pull a mark far out, and the centre too.", "The shares of the highest filled and the lowest empty state are means over any states that are degenerate with them. Those within 0.3 eV can differ, since a flatter band nearby can outweigh that state.", "The rest of the states lies in shells that aren't named, such as most elements' outer s, or in no orbital, as between the atoms. Most metals' empty p shells aren't projected on, so their neighbours' counts and shares take in part of that weight.", "The empty d shell of Ca is projected on for the shares, and not for the counts.", "The d shell of Ca is wide enough to take in part of the neighbours' states, so its weight in the filled states can be too high.", "The remaining notes are on the crystal's structure and ground state.", "r²SCAN can choose the wrong magnetic order, or give one to a crystal that really has none."], "caution": "The crystal's structure or ground state is in some doubt; see the notes after the results.", "values": {"filled_shells": {"Ag 4d": {"electrons_per_atom": 9.6, "centre_eV": -4.99, "lower_mark_eV": -5.8, "upper_mark_eV": -3.2}, "Co 3d": {"electrons_per_atom": 7.7, "centre_eV": -1.93, "lower_mark_eV": -5.0, "upper_mark_eV": -0.4}, "N 2p": {"electrons_per_atom": 4.6, "centre_eV": -3.28, "lower_mark_eV": -5.9, "upper_mark_eV": -1.0}}, "shares_within_0.3_eV_of_the_valence_band_top_percent": {"Co 3d": 82, "N 2p": 6, "Ca 3d": 4, "Ag 4d": 3, "the rest": 4}, "shares_within_0.3_eV_of_the_conduction_band_bottom_percent": {"Ca 3d": 35, "Co 3d": 33, "N 2p": 7, "Ag 4d": 1, "the rest": 25}, "shares_of_the_highest_filled_state_percent": {"Co 3d": 48, "N 2p": 18, "Ag 4d": 12, "Ca 3d": 2, "the rest": 20}, "shares_of_the_lowest_empty_state_percent": {"Ca 3d": 39, "Co 3d": 35, "N 2p": 3, "the rest": 23}}, "structure": {"cell": {"a": 3.513, "b": 4.108, "c": 6.709}, "sites": [["Ag", "1a", 0, 0, 0], ["Ca", "2t", 0.5, 0.5, 0.2504], ["Co", "1c", 0, 0, 0.5], ["N", "1d", 0.5, 0, 0.5], ["N", "1e", 0, 0.5, 0]], "relaxed_in": "r²SCAN", "starting_structure": "a calculated one from the Open Quantum Materials Database"}, "ground_state": {"method": "r²SCAN", "program": "our DFT code", "energy_above_hull_meV_per_atom": 130, "magnetic_order": "antiferromagnetic"}, "notes_on_the_results": {"notes": ["The remaining notes are on the crystal's structure and ground state.", "Without a U, the gap in r²SCAN of a compound with moments on an open d shell can be several times too narrow."]}, "run_times": {"this_property": ["Our DFT code, r²SCAN single point with density of states, 2 runs (12 atoms, 6×6×6 k-mesh, 11×11×11 k-mesh for the density of states, spin-polarised): 16 to 18 s each on 16 vCPUs (AMD EPYC).", "Of these, the runs added for the analysis of the shells (methods run: r²SCAN) used 4.3 vCPU-minutes.", "Of these, the runs added for the analysis of the band edges (methods run: r²SCAN) used 4.8 vCPU-minutes.", "A calculation may also rest on runs that weren't added for it."]}}